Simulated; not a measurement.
{"material": "amorphous Hf₀.₈Sc₀.₂O₁.₉ on 4H-SiC", "family": "amorphous insulators on GaN and silicon carbide", "design": {"channel": "4H-SiC", "host": "Hf", "guest": "Sc", "share": 0.2, "nitrogen": 0}, "what": "one periodic stack of amorphous Hf₀.₈Sc₀.₂O₁.₉ and 4H-SiC(0001), with two interfaces", "formula": "Hf24Sc6C120H24O69Si120", "method": "Quenched from the melt with the learned potential PET-MAD, and partly relaxed in r²SCAN with the channel's inner planes held. The barriers use this stack's line-up, HSE06 edges for the channel, and dielectric-dependent PBE0 edges for the vibrating glass. The channel is two mirrored halves, whose backs are capped with hydrogen and face each other across a gap.", "check_against_measurements": {"summary": "Barriers for holes were compared with 18 photoemission values from three groups, mostly of simple oxides on GaN. A change of insulator within one group's values was 0.63 eV off, against 1.03 eV for predicting no change, but among the metal oxides alone it was hardly better than predicting no change. Barriers for electrons failed the same check (1.6 eV off, no better than no change), and oxynitrides, the interface's own dipole and the other properties are unchecked.", "properties": {"barrier for holes": {"bar": "missed, with an error in a change of 0.63 eV, where 0.5 was allowed and predicting no change gives 1.03", "least_change_taken_as_resolved": "0.65 eV"}}, "failed": {"barrier for electrons": "an error in a change of 1.63 eV, against a bar of 0.50 and 1.60 for predicting no change"}}, "known_limit": "Against 12 measured cases on GaN and SiC, ten of this method's conduction edges were within about 0.8 eV, as often high as low. MgO's was about 3 eV too low, and that of an oxide of Al and Ti 1.5 eV too high. So a change in the barrier for electrons between insulators was no better than predicting none.", "caveats": ["By our own rule, a cell is partly crystallised if its cations' strongest Bragg peak is over half a perfect crystal's. Glassy ones have 0.15 to 0.4 of it, and some lie between.", "The hybrid's gaps of these glasses can miss those of real films by about 2 eV either way. Silica's is 9.9 eV against a measured 8.9 (Afanas'ev and Stesmans, 2000), and MgO's barriers on GaN are 2.3 eV for holes and 0.1 for electrons, against a measured 1.2 and 2.8 (Supardan and colleagues, 2019)."], "against_photoemission": "This very pair wasn't compared. In the check's HfO₂ on 4H-SiC, the insulator's conduction edge over the channel's valence edge is 0.23 eV above one group's measured value, and the barrier for holes is 0.57 eV above one group's measured value. This design may miss by another amount.", "quench_ps": 13.8, "partly_crystallised": false, "strongest_bragg_peak_of_the_cations": 0.326, "barriers_ev": {"electrons": 0.889, "holes": 2.203}, "r2scan_gap_at_one_k_point_ev": 2.73, "largest_force_left_ev_angstrom": 0.129, "structure_from_learned_potential": {"lattice_angstrom": [[9.228, 5.328, 0.0], [-9.228, 5.328, 0.0], [0.0, 0.0, 43.161]], "sites_fractional": [["Si", 0.0042, 0.5085, 0.6348], ["Si", 0.1702, 0.8409, 0.6358], ["Si", 0.9985, 0.0092, 0.6365], ["Si", 0.1708, 0.3389, 0.6355], ["Si", 0.3338, 0.6701, 0.6362], ["Si", 0.3392, 0.1732, 0.635], ["Si", 0.5007, 0.5067, 0.635], ["Si", 0.6702, 0.847, 0.6345], ["Si", 0.5013, 0.0071, 0.6357], ["Si", 0.6706, 0.3446, 0.6329], ["Si", 0.8337, 0.6758, 0.6342], ["Si", 0.8344, 0.1772, 0.6342], ["C", 0.1699, 0.6741, 0.6208], ["C", 0.3355, 0.0063, 0.6204], ["C", 0.169, 0.1706, 0.6216], ["C", 0.335, 0.5046, 0.6204], ["C", 0.5005, 0.8391, 0.6213], ["C", 0.5013, 0.3408, 0.6201], ["C", 0.6664, 0.6749, 0.6209], ["C", 0.8358, 0.0095, 0.62], ["C", 0.6671, 0.174, 0.6204], ["C", 0.8377, 0.5098, 0.6196], ["C", 0.0019, 0.8423, 0.6218], ["C", 0.0043, 0.3406, 0.6209], ["Si", 0.1674, 0.668, 0.577], ["Si", 0.3336, 0.0009, 0.5768], ["Si", 0.1668, 0.1669, 0.5771], ["Si", 0.3335, 0.5006, 0.5767], ["Si", 0.4997, 0.8341, 0.5771], ["Si", 0.4996, 0.3344, 0.5764], ["Si", 0.6661, 0.6679, 0.5767], ["Si", 0.8339, 0.0015, 0.5765], ["Si", 0.6664, 0.1675, 0.5766], ["Si", 0.8344, 0.5019, 0.5763], ["Si", 0.0006, 0.8352, 0.5772], ["Si", 0.001, 0.3347, 0.5768], ["C", 0.1667, 0.5, 0.5621], ["C", 0.3333, 0.8333, 0.5621], ["C", 0.1667, 1.0, 0.5621], ["C", 0.3333, 0.3333, 0.5621], ["C", 0.5, 0.6667, 0.5621], ["C", 0.5, 0.1667, 0.5621], ["C", 0.6667, 0.5, 0.5621], ["C", 0.8333, 0.8333, 0.5621], ["C", 0.6667, 1.0, 0.5621], ["C", 0.8333, 0.3333, 0.5621], ["C", 0.0, 0.6667, 0.5621], ["C", 0.0, 0.1667, 0.5621], ["Si", 0.1667, 0.5, 0.5183], ["Si", 0.3333, 0.8333, 0.5183], ["Si", 0.1667, 1.0, 0.5183], ["Si", 0.3333, 0.3333, 0.5183], ["Si", 0.5, 0.6667, 0.5183], ["Si", 0.5, 0.1667, 0.5183], ["Si", 0.6667, 0.5, 0.5183], ["Si", 0.8333, 0.8333, 0.5183], ["Si", 0.6667, 1.0, 0.5183], ["Si", 0.8333, 0.3333, 0.5183], ["Si", 0.0, 0.6667, 0.5183], ["Si", 0.0, 0.1667, 0.5183], ["C", 0.1667, 0.6667, 0.5036], ["C", 0.3333, 0.0, 0.5036], ["C", 0.1667, 0.1667, 0.5036], ["C", 0.3333, 0.5, 0.5036], ["C", 0.5, 0.8333, 0.5036], ["C", 0.5, 0.3333, 0.5036], ["C", 0.6667, 0.6667, 0.5036], ["C", 0.8333, 0.0, 0.5036], ["C", 0.6667, 0.1667, 0.5036], ["C", 0.8333, 0.5, 0.5036], ["C", 0.0, 0.8333, 0.5036], ["C", 0.0, 0.3333, 0.5036], ["Si", 0.1667, 0.6667, 0.4599], ["Si", 0.3333, 0.0, 0.4599], ["Si", 0.1667, 0.1667, 0.4599], ["Si", 0.3333, 0.5, 0.4599], ["Si", 0.5, 0.8333, 0.4599], ["Si", 0.5, 0.3333, 0.4599], ["Si", 0.6667, 0.6667, 0.4599], ["Si", 0.8333, 0.0, 0.4599], ["Si", 0.6667, 0.1667, 0.4599], ["Si", 0.8333, 0.5, 0.4599], ["Si", 0.0, 0.8333, 0.4599], ["Si", 0.0, 0.3333, 0.4599], ["C", 1.0, 0.5, 0.4455], ["C", 0.1667, 0.8333, 0.4455], ["C", 0.0, 0.0, 0.4455], ["C", 0.1667, 0.3333, 0.4455], ["C", 0.3333, 0.6667, 0.4455], ["C", 0.3333, 0.1667, 0.4455], ["C", 0.5, 0.5, 0.4455], ["C", 0.6667, 0.8333, 0.4455], ["C", 0.5, 1.0, 0.4455], ["C", 0.6667, 0.3333, 0.4455], ["C", 0.8333, 0.6667, 0.4455], ["C", 0.8333, 0.1667, 0.4455], ["Si", 1.0, 0.5, 0.4016], ["Si", 0.1667, 0.8333, 0.4016], ["Si", 0.0, 0.0, 0.4016], ["Si", 0.1667, 0.3333, 0.4016], ["Si", 0.3333, 0.6667, 0.4016], ["Si", 0.3333, 0.1667, 0.4016], ["Si", 0.5, 0.5, 0.4016], ["Si", 0.6667, 0.8333, 0.4016], ["Si", 0.5, 1.0, 0.4016], ["Si", 0.6667, 0.3333, 0.4016], ["Si", 0.8333, 0.6667, 0.4016], ["Si", 0.8333, 0.1667, 0.4016], ["C", 0.1667, 0.6667, 0.387], ["C", 0.3333, 0.0, 0.387], ["C", 0.1667, 0.1667, 0.387], ["C", 0.3333, 0.5, 0.387], ["C", 0.5, 0.8333, 0.387], ["C", 0.5, 0.3333, 0.387], ["C", 0.6667, 0.6667, 0.387], ["C", 0.8333, 0.0, 0.387], ["C", 0.6667, 0.1667, 0.387], ["C", 0.8333, 0.5, 0.387], ["C", 0.0, 0.8333, 0.387], ["C", 0.0, 0.3333, 0.387], ["H", 0.1667, 0.6667, 0.3622], ["H", 0.3333, 0.0, 0.3622], ["H", 0.1667, 0.1667, 0.3622], ["H", 0.3333, 0.5, 0.3622], ["H", 0.5, 0.8333, 0.3622], ["H", 0.5, 0.3333, 0.3622], ["H", 0.6667, 0.6667, 0.3622], ["H", 0.8333, 0.0, 0.3622], ["H", 0.6667, 0.1667, 0.3622], ["H", 0.8333, 0.5, 0.3622], ["H", 0.0, 0.8333, 0.3622], ["H", 0.0, 0.3333, 0.3622], ["Si", 0.9965, 0.4922, 0.9986], ["Si", 0.1699, 0.8344, 0.001], ["Si", 0.9951, 0.994, 0.9988], ["Si", 0.1653, 0.3309, 0.9982], ["Si", 0.3304, 0.6626, 0.0005], ["Si", 0.3353, 0.1657, 0.0004], ["Si", 0.4981, 0.5021, 0.0003], ["Si", 0.6629, 0.8287, 0.9998], ["Si", 0.5, 0.9976, 0.0002], ["Si", 0.6604, 0.333, 0.9994], ["Si", 0.8343, 0.6624, 0.9997], ["Si", 0.8331, 0.1618, 0.9978], ["C", 0.1628, 0.6627, 0.0136], ["C", 0.3348, 0.9998, 0.0155], ["C", 0.1642, 0.1625, 0.0128], ["C", 0.3303, 0.4965, 0.0148], ["C", 0.4985, 0.8302, 0.0148], ["C", 0.4972, 0.3345, 0.015], ["C", 0.6678, 0.6653, 0.0141], ["C", 0.8303, 0.9959, 0.0138], ["C", 0.6677, 0.1671, 0.0129], ["C", 0.8318, 0.4958, 0.0141], ["C", 0.9999, 0.8312, 0.0142], ["C", 0.9983, 0.3285, 0.0138], ["Si", 0.1656, 0.6656, 0.058], ["Si", 0.3337, 0.0001, 0.0587], ["Si", 0.1659, 0.166, 0.0576], ["Si", 0.3325, 0.499, 0.0583], ["Si", 0.4999, 0.8329, 0.0584], ["Si", 0.4995, 0.3337, 0.0585], ["Si", 0.667, 0.6665, 0.0582], ["Si", 0.8328, 0.9995, 0.0579], ["Si", 0.6675, 0.1672, 0.0576], ["Si", 0.8332, 0.4991, 0.058], ["Si", 0.9999, 0.8332, 0.0582], ["Si", 0.9995, 0.3324, 0.0577], ["C", 0.1667, 0.5, 0.0728], ["C", 0.3333, 0.8333, 0.0728], ["C", 0.1667, 1.0, 0.0728], ["C", 0.3333, 0.3333, 0.0728], ["C", 0.5, 0.6667, 0.0728], ["C", 0.5, 0.1667, 0.0728], ["C", 0.6667, 0.5, 0.0728], ["C", 0.8333, 0.8333, 0.0728], ["C", 0.6667, 1.0, 0.0728], ["C", 0.8333, 0.3333, 0.0728], ["C", 0.0, 0.6667, 0.0728], ["C", 0.0, 0.1667, 0.0728], ["Si", 0.1667, 0.5, 0.1167], ["Si", 0.3333, 0.8333, 0.1167], ["Si", 0.1667, 1.0, 0.1167], ["Si", 0.3333, 0.3333, 0.1167], ["Si", 0.5, 0.6667, 0.1167], ["Si", 0.5, 0.1667, 0.1167], ["Si", 0.6667, 0.5, 0.1167], ["Si", 0.8333, 0.8333, 0.1167], ["Si", 0.6667, 1.0, 0.1167], ["Si", 0.8333, 0.3333, 0.1167], ["Si", 0.0, 0.6667, 0.1167], ["Si", 0.0, 0.1667, 0.1167], ["C", 0.1667, 0.6667, 0.1313], ["C", 0.3333, 0.0, 0.1313], ["C", 0.1667, 0.1667, 0.1313], ["C", 0.3333, 0.5, 0.1313], ["C", 0.5, 0.8333, 0.1313], ["C", 0.5, 0.3333, 0.1313], ["C", 0.6667, 0.6667, 0.1313], ["C", 0.8333, 0.0, 0.1313], ["C", 0.6667, 0.1667, 0.1313], ["C", 0.8333, 0.5, 0.1313], ["C", 0.0, 0.8333, 0.1313], ["C", 0.0, 0.3333, 0.1313], ["Si", 0.1667, 0.6667, 0.175], ["Si", 0.3333, 0.0, 0.175], ["Si", 0.1667, 0.1667, 0.175], ["Si", 0.3333, 0.5, 0.175], ["Si", 0.5, 0.8333, 0.175], ["Si", 0.5, 0.3333, 0.175], ["Si", 0.6667, 0.6667, 0.175], ["Si", 0.8333, 0.0, 0.175], ["Si", 0.6667, 0.1667, 0.175], ["Si", 0.8333, 0.5, 0.175], ["Si", 0.0, 0.8333, 0.175], ["Si", 0.0, 0.3333, 0.175], ["C", 1.0, 0.5, 0.1895], ["C", 0.1667, 0.8333, 0.1895], ["C", 0.0, 0.0, 0.1895], ["C", 0.1667, 0.3333, 0.1895], ["C", 0.3333, 0.6667, 0.1895], ["C", 0.3333, 0.1667, 0.1895], ["C", 0.5, 0.5, 0.1895], ["C", 0.6667, 0.8333, 0.1895], ["C", 0.5, 1.0, 0.1895], ["C", 0.6667, 0.3333, 0.1895], ["C", 0.8333, 0.6667, 0.1895], ["C", 0.8333, 0.1667, 0.1895], ["Si", 1.0, 0.5, 0.2333], ["Si", 0.1667, 0.8333, 0.2333], ["Si", 0.0, 0.0, 0.2333], ["Si", 0.1667, 0.3333, 0.2333], ["Si", 0.3333, 0.6667, 0.2333], ["Si", 0.3333, 0.1667, 0.2333], ["Si", 0.5, 0.5, 0.2333], ["Si", 0.6667, 0.8333, 0.2333], ["Si", 0.5, 1.0, 0.2333], ["Si", 0.6667, 0.3333, 0.2333], ["Si", 0.8333, 0.6667, 0.2333], ["Si", 0.8333, 0.1667, 0.2333], ["C", 0.1667, 0.6667, 0.248], ["C", 0.3333, 0.0, 0.248], ["C", 0.1667, 0.1667, 0.248], ["C", 0.3333, 0.5, 0.248], ["C", 0.5, 0.8333, 0.248], ["C", 0.5, 0.3333, 0.248], ["C", 0.6667, 0.6667, 0.248], ["C", 0.8333, 0.0, 0.248], ["C", 0.6667, 0.1667, 0.248], ["C", 0.8333, 0.5, 0.248], ["C", 0.0, 0.8333, 0.248], ["C", 0.0, 0.3333, 0.248], ["H", 0.1667, 0.6667, 0.2728], ["H", 0.3333, 0.0, 0.2728], ["H", 0.1667, 0.1667, 0.2728], ["H", 0.3333, 0.5, 0.2728], ["H", 0.5, 0.8333, 0.2728], ["H", 0.5, 0.3333, 0.2728], ["H", 0.6667, 0.6667, 0.2728], ["H", 0.8333, 0.0, 0.2728], ["H", 0.6667, 0.1667, 0.2728], ["H", 0.8333, 0.5, 0.2728], ["H", 0.0, 0.8333, 0.2728], ["H", 0.0, 0.3333, 0.2728], ["O", 0.1854, 0.9123, 0.9022], ["O", 0.6683, 0.0722, 0.8552], ["Hf", 0.0764, 0.064, 0.8133], ["O", 0.1593, 0.3312, 0.9605], ["Hf", 0.9259, 0.7362, 0.869], ["O", 0.9912, 0.6679, 0.798], ["O", 0.3325, 0.6561, 0.9632], ["O", 0.8434, 0.1476, 0.9597], ["O", 0.0714, 0.6602, 0.8521], ["O", 0.4811, 0.6598, 0.7274], ["O", 0.1298, 0.416, 0.8205], ["O", 0.2023, 0.1952, 0.8475], ["Sc", 0.1739, 0.1652, 0.7012], ["O", 0.4952, 0.0085, 0.6734], ["O", 0.4489, 0.4735, 0.8302], ["Hf", 0.372, 0.7121, 0.7638], ["O", 0.7569, 0.3715, 0.7245], ["Hf", 0.861, 0.6797, 0.769], ["O", 0.2119, 0.0328, 0.7278], ["Hf", 0.6069, 0.4286, 0.8255], ["O", 0.0697, 0.9129, 0.8446], ["O", 0.2421, 0.6907, 0.7973], ["O", 0.9578, 0.1409, 0.9054], ["O", 0.33, 0.6523, 0.6735], ["O", 0.5193, 0.231, 0.7884], ["O", 0.3616, 0.6774, 0.8598], ["O", 0.9104, 0.3657, 0.7793], ["O", 0.8297, 0.1811, 0.672], ["O", 0.022, 0.1919, 0.7295], ["Hf", 0.7618, 0.9512, 0.7745], ["O", 0.3622, 0.7954, 0.9127], ["O", 0.7942, 0.3842, 0.8389], ["O", 0.3548, 0.1694, 0.9624], ["O", 0.839, 0.3238, 0.9078], ["O", 0.8803, 0.8393, 0.9035], ["Hf", 0.6984, 0.2681, 0.763], ["O", 0.6834, 0.5549, 0.7235], ["O", 0.3533, 0.8467, 0.7368], ["O", 0.6753, 0.3696, 0.6703], ["Hf", 0.2961, 0.0873, 0.8672], ["Hf", 0.8776, 0.5548, 0.7001], ["O", 0.6445, 0.3476, 0.9618], ["Sc", 0.8174, 0.4724, 0.9338], ["Hf", 0.0775, 0.3193, 0.7722], ["O", 0.9293, 0.1229, 0.7972], ["Hf", 0.338, 0.9645, 0.7045], ["O", 0.184, 0.3367, 0.6737], ["O", 0.7801, 0.8734, 0.7314], ["O", 0.4933, 0.1687, 0.7304], ["O", 0.9704, 0.6429, 0.9071], ["Hf", 0.2979, 0.4708, 0.8568], ["O", 0.2106, 0.0017, 0.7925], ["Hf", 0.9897, 0.4959, 0.8192], ["O", 0.3544, 0.1821, 0.674], ["O", 0.1455, 0.4627, 0.8943], ["O", 0.1809, 0.8506, 0.6736], ["O", 0.5018, 0.0734, 0.8985], ["O", 0.0007, 0.5152, 0.6725], ["O", 0.6541, 0.8206, 0.9611], ["O", 0.9787, 0.6907, 0.733], ["O", 0.5041, 0.5111, 0.6746], ["O", 0.3461, 0.9356, 0.8485], ["Hf", 0.3561, 0.0084, 0.9339], ["O", 0.8849, 0.8636, 0.7888], ["O", 0.9743, 0.9699, 0.9604], ["Hf", 0.0146, 0.3198, 0.9282], ["O", 0.3361, 0.1892, 0.9073], ["O", 0.7548, 0.6184, 0.845], ["O", 0.4251, 0.5068, 0.9036], ["O", 0.183, 0.8527, 0.9628], ["O", 0.5036, 0.248, 0.8526], ["Sc", 0.1721, 0.6632, 0.8922], ["O", 0.7142, 0.4818, 0.7829], ["Hf", 0.6494, 0.7024, 0.7025], ["Sc", 0.1931, 0.8264, 0.8168], ["O", 0.2135, 0.499, 0.7476], ["O", 0.9901, 0.0291, 0.6752], ["O", 0.688, 0.8686, 0.673], ["O", 0.6273, 0.8599, 0.9032], ["Hf", 0.8385, 0.0663, 0.7055], ["O", 0.356, 0.3273, 0.726], ["O", 0.498, 0.5177, 0.962], ["O", 0.8231, 0.6791, 0.6726], ["O", 0.5634, 0.8243, 0.786], ["Hf", 0.6802, 0.2451, 0.8753], ["O", 0.8475, 0.657, 0.9617], ["O", 0.7362, 0.0982, 0.7458], ["O", 0.2071, 0.2365, 0.7827], ["Hf", 0.4771, 0.3686, 0.9287], ["Sc", 0.0109, 0.8197, 0.936], ["Hf", 0.5405, 0.3484, 0.705], ["O", 0.6472, 0.4118, 0.9036], ["Hf", 0.8199, 0.9695, 0.9276], ["O", 0.9835, 0.47, 0.9604], ["Sc", 0.3045, 0.5036, 0.7043], ["Hf", 0.4742, 0.688, 0.9308], ["O", 0.4938, 0.994, 0.9628], ["Hf", 0.3359, 0.166, 0.7635], ["Hf", 0.4961, 0.9006, 0.8725]]}, "structure_after_r2scan": {"lattice_angstrom": [[9.228, 5.328, 0.0], [-9.228, 5.328, 0.0], [0.0, 0.0, 43.161]], "sites_fractional": [["Si", 0.0038, 0.5058, 0.6347], ["Si", 0.1693, 0.8381, 0.6357], ["Si", 0.998, 0.0066, 0.6364], ["Si", 0.1701, 0.3365, 0.6356], ["Si", 0.3331, 0.6678, 0.6364], ["Si", 0.3385, 0.1706, 0.635], ["Si", 0.4999, 0.5042, 0.635], ["Si", 0.6696, 0.8442, 0.6345], ["Si", 0.5005, 0.0044, 0.6358], ["Si", 0.67, 0.3419, 0.633], ["Si", 0.8334, 0.6732, 0.6344], ["Si", 0.8338, 0.1743, 0.6344], ["C", 0.1693, 0.6717, 0.6207], ["C", 0.3349, 0.0039, 0.6204], ["C", 0.1687, 0.1687, 0.6215], ["C", 0.3344, 0.5026, 0.6205], ["C", 0.5001, 0.837, 0.6213], ["C", 0.5009, 0.3386, 0.6202], ["C", 0.6663, 0.6726, 0.621], ["C", 0.8351, 0.0072, 0.6201], ["C", 0.6667, 0.1719, 0.6205], ["C", 0.837, 0.5074, 0.6198], ["C", 0.0012, 0.8397, 0.6218], ["C", 0.0035, 0.338, 0.621], ["Si", 0.1674, 0.6676, 0.577], ["Si", 0.3335, 0.0004, 0.5768], ["Si", 0.1668, 0.1665, 0.5771], ["Si", 0.3334, 0.5003, 0.5768], ["Si", 0.4996, 0.8337, 0.5771], ["Si", 0.4995, 0.334, 0.5764], ["Si", 0.6661, 0.6675, 0.5768], ["Si", 0.8338, 0.0012, 0.5765], ["Si", 0.6663, 0.1671, 0.5767], ["Si", 0.8343, 0.5015, 0.5763], ["Si", 0.0004, 0.8347, 0.5772], ["Si", 0.001, 0.3342, 0.5769], ["C", 0.1667, 0.5, 0.5621], ["C", 0.3333, 0.8333, 0.5621], ["C", 0.1667, 1.0, 0.5621], ["C", 0.3333, 0.3333, 0.5621], ["C", 0.5, 0.6667, 0.5621], ["C", 0.5, 0.1667, 0.5621], ["C", 0.6667, 0.5, 0.5621], ["C", 0.8333, 0.8333, 0.5621], ["C", 0.6667, 1.0, 0.5621], ["C", 0.8333, 0.3333, 0.5621], ["C", 0.0, 0.6667, 0.5621], ["C", 0.0, 0.1667, 0.5621], ["Si", 0.1667, 0.5, 0.5183], ["Si", 0.3333, 0.8333, 0.5183], ["Si", 0.1667, 1.0, 0.5183], ["Si", 0.3333, 0.3333, 0.5183], ["Si", 0.5, 0.6667, 0.5183], ["Si", 0.5, 0.1667, 0.5183], ["Si", 0.6667, 0.5, 0.5183], ["Si", 0.8333, 0.8333, 0.5183], ["Si", 0.6667, 1.0, 0.5183], ["Si", 0.8333, 0.3333, 0.5183], ["Si", 0.0, 0.6667, 0.5183], ["Si", 0.0, 0.1667, 0.5183], ["C", 0.1667, 0.6667, 0.5036], ["C", 0.3333, 0.0, 0.5036], ["C", 0.1667, 0.1667, 0.5036], ["C", 0.3333, 0.5, 0.5036], ["C", 0.5, 0.8333, 0.5036], ["C", 0.5, 0.3333, 0.5036], ["C", 0.6667, 0.6667, 0.5036], ["C", 0.8333, 0.0, 0.5036], ["C", 0.6667, 0.1667, 0.5036], ["C", 0.8333, 0.5, 0.5036], ["C", 0.0, 0.8333, 0.5036], ["C", 0.0, 0.3333, 0.5036], ["Si", 0.1667, 0.6667, 0.4599], ["Si", 0.3333, 0.0, 0.4599], ["Si", 0.1667, 0.1667, 0.4599], ["Si", 0.3333, 0.5, 0.4599], ["Si", 0.5, 0.8333, 0.4599], ["Si", 0.5, 0.3333, 0.4599], ["Si", 0.6667, 0.6667, 0.4599], ["Si", 0.8333, 0.0, 0.4599], ["Si", 0.6667, 0.1667, 0.4599], ["Si", 0.8333, 0.5, 0.4599], ["Si", 0.0, 0.8333, 0.4599], ["Si", 0.0, 0.3333, 0.4599], ["C", 1.0, 0.5, 0.4455], ["C", 0.1667, 0.8333, 0.4455], ["C", 0.0, 0.0, 0.4455], ["C", 0.1667, 0.3333, 0.4455], ["C", 0.3333, 0.6667, 0.4455], ["C", 0.3333, 0.1667, 0.4455], ["C", 0.5, 0.5, 0.4455], ["C", 0.6667, 0.8333, 0.4455], ["C", 0.5, 1.0, 0.4455], ["C", 0.6667, 0.3333, 0.4455], ["C", 0.8333, 0.6667, 0.4455], ["C", 0.8333, 0.1667, 0.4455], ["Si", 1.0, 0.5, 0.4016], ["Si", 0.1667, 0.8333, 0.4016], ["Si", 0.0, 0.0, 0.4016], ["Si", 0.1667, 0.3333, 0.4016], ["Si", 0.3333, 0.6667, 0.4016], ["Si", 0.3333, 0.1667, 0.4016], ["Si", 0.5, 0.5, 0.4016], ["Si", 0.6667, 0.8333, 0.4016], ["Si", 0.5, 1.0, 0.4016], ["Si", 0.6667, 0.3333, 0.4016], ["Si", 0.8333, 0.6667, 0.4016], ["Si", 0.8333, 0.1667, 0.4016], ["C", 0.1667, 0.6667, 0.387], ["C", 0.3333, 0.0, 0.387], ["C", 0.1667, 0.1667, 0.387], ["C", 0.3333, 0.5, 0.387], ["C", 0.5, 0.8333, 0.387], ["C", 0.5, 0.3333, 0.387], ["C", 0.6667, 0.6667, 0.387], ["C", 0.8333, 0.0, 0.387], ["C", 0.6667, 0.1667, 0.387], ["C", 0.8333, 0.5, 0.387], ["C", 0.0, 0.8333, 0.387], ["C", 0.0, 0.3333, 0.387], ["H", 0.1667, 0.6667, 0.3622], ["H", 0.3333, 0.0, 0.3622], ["H", 0.1667, 0.1667, 0.3622], ["H", 0.3333, 0.5, 0.3622], ["H", 0.5, 0.8333, 0.3622], ["H", 0.5, 0.3333, 0.3622], ["H", 0.6667, 0.6667, 0.3622], ["H", 0.8333, 0.0, 0.3622], ["H", 0.6667, 0.1667, 0.3622], ["H", 0.8333, 0.5, 0.3622], ["H", 0.0, 0.8333, 0.3622], ["H", 0.0, 0.3333, 0.3622], ["Si", 0.9955, 0.4891, 0.9989], ["Si", 0.1692, 0.8318, 0.0012], ["Si", 0.9941, 0.9906, 0.9989], ["Si", 0.1648, 0.3284, 0.9986], ["Si", 0.3303, 0.6604, 0.0009], ["Si", 0.3344, 0.1628, 0.0006], ["Si", 0.4975, 0.4991, 0.0005], ["Si", 0.6622, 0.826, 0.0001], ["Si", 0.4993, 0.995, 0.0004], ["Si", 0.6597, 0.3302, 0.9998], ["Si", 0.8337, 0.6593, 0.9998], ["Si", 0.8324, 0.1587, 0.9982], ["C", 0.1624, 0.6605, 0.0136], ["C", 0.3342, 0.9973, 0.0155], ["C", 0.1635, 0.1599, 0.0127], ["C", 0.3301, 0.4944, 0.0149], ["C", 0.4981, 0.8283, 0.0149], ["C", 0.4963, 0.3318, 0.0151], ["C", 0.6674, 0.6627, 0.0141], ["C", 0.8298, 0.9932, 0.014], ["C", 0.667, 0.1645, 0.013], ["C", 0.8312, 0.4932, 0.0143], ["C", 0.9993, 0.8285, 0.0143], ["C", 0.9979, 0.3261, 0.014], ["Si", 0.1654, 0.6651, 0.058], ["Si", 0.3335, 0.9997, 0.0587], ["Si", 0.1658, 0.1653, 0.0575], ["Si", 0.3325, 0.4985, 0.0583], ["Si", 0.4998, 0.8325, 0.0584], ["Si", 0.4992, 0.3333, 0.0585], ["Si", 0.6669, 0.666, 0.0581], ["Si", 0.8327, 0.9989, 0.0579], ["Si", 0.6674, 0.1667, 0.0576], ["Si", 0.833, 0.4986, 0.0581], ["Si", 0.9997, 0.8326, 0.0582], ["Si", 0.9994, 0.3319, 0.0578], ["C", 0.1667, 0.5, 0.0728], ["C", 0.3333, 0.8333, 0.0728], ["C", 0.1667, 1.0, 0.0728], ["C", 0.3333, 0.3333, 0.0728], ["C", 0.5, 0.6667, 0.0728], ["C", 0.5, 0.1667, 0.0728], ["C", 0.6667, 0.5, 0.0728], ["C", 0.8333, 0.8333, 0.0728], ["C", 0.6667, 1.0, 0.0728], ["C", 0.8333, 0.3333, 0.0728], ["C", 0.0, 0.6667, 0.0728], ["C", 0.0, 0.1667, 0.0728], ["Si", 0.1667, 0.5, 0.1167], ["Si", 0.3333, 0.8333, 0.1167], ["Si", 0.1667, 1.0, 0.1167], ["Si", 0.3333, 0.3333, 0.1167], ["Si", 0.5, 0.6667, 0.1167], ["Si", 0.5, 0.1667, 0.1167], ["Si", 0.6667, 0.5, 0.1167], ["Si", 0.8333, 0.8333, 0.1167], ["Si", 0.6667, 1.0, 0.1167], ["Si", 0.8333, 0.3333, 0.1167], ["Si", 0.0, 0.6667, 0.1167], ["Si", 0.0, 0.1667, 0.1167], ["C", 0.1667, 0.6667, 0.1313], ["C", 0.3333, 0.0, 0.1313], ["C", 0.1667, 0.1667, 0.1313], ["C", 0.3333, 0.5, 0.1313], ["C", 0.5, 0.8333, 0.1313], ["C", 0.5, 0.3333, 0.1313], ["C", 0.6667, 0.6667, 0.1313], ["C", 0.8333, 0.0, 0.1313], ["C", 0.6667, 0.1667, 0.1313], ["C", 0.8333, 0.5, 0.1313], ["C", 0.0, 0.8333, 0.1313], ["C", 0.0, 0.3333, 0.1313], ["Si", 0.1667, 0.6667, 0.175], ["Si", 0.3333, 0.0, 0.175], ["Si", 0.1667, 0.1667, 0.175], ["Si", 0.3333, 0.5, 0.175], ["Si", 0.5, 0.8333, 0.175], ["Si", 0.5, 0.3333, 0.175], ["Si", 0.6667, 0.6667, 0.175], ["Si", 0.8333, 0.0, 0.175], ["Si", 0.6667, 0.1667, 0.175], ["Si", 0.8333, 0.5, 0.175], ["Si", 0.0, 0.8333, 0.175], ["Si", 0.0, 0.3333, 0.175], ["C", 1.0, 0.5, 0.1895], ["C", 0.1667, 0.8333, 0.1895], ["C", 0.0, 0.0, 0.1895], ["C", 0.1667, 0.3333, 0.1895], ["C", 0.3333, 0.6667, 0.1895], ["C", 0.3333, 0.1667, 0.1895], ["C", 0.5, 0.5, 0.1895], ["C", 0.6667, 0.8333, 0.1895], ["C", 0.5, 1.0, 0.1895], ["C", 0.6667, 0.3333, 0.1895], ["C", 0.8333, 0.6667, 0.1895], ["C", 0.8333, 0.1667, 0.1895], ["Si", 1.0, 0.5, 0.2333], ["Si", 0.1667, 0.8333, 0.2333], ["Si", 0.0, 0.0, 0.2333], ["Si", 0.1667, 0.3333, 0.2333], ["Si", 0.3333, 0.6667, 0.2333], ["Si", 0.3333, 0.1667, 0.2333], ["Si", 0.5, 0.5, 0.2333], ["Si", 0.6667, 0.8333, 0.2333], ["Si", 0.5, 1.0, 0.2333], ["Si", 0.6667, 0.3333, 0.2333], ["Si", 0.8333, 0.6667, 0.2333], ["Si", 0.8333, 0.1667, 0.2333], ["C", 0.1667, 0.6667, 0.248], ["C", 0.3333, 0.0, 0.248], ["C", 0.1667, 0.1667, 0.248], ["C", 0.3333, 0.5, 0.248], ["C", 0.5, 0.8333, 0.248], ["C", 0.5, 0.3333, 0.248], ["C", 0.6667, 0.6667, 0.248], ["C", 0.8333, 0.0, 0.248], ["C", 0.6667, 0.1667, 0.248], ["C", 0.8333, 0.5, 0.248], ["C", 0.0, 0.8333, 0.248], ["C", 0.0, 0.3333, 0.248], ["H", 0.1667, 0.6667, 0.2728], ["H", 0.3333, 0.0, 0.2728], ["H", 0.1667, 0.1667, 0.2728], ["H", 0.3333, 0.5, 0.2728], ["H", 0.5, 0.8333, 0.2728], ["H", 0.5, 0.3333, 0.2728], ["H", 0.6667, 0.6667, 0.2728], ["H", 0.8333, 0.0, 0.2728], ["H", 0.6667, 0.1667, 0.2728], ["H", 0.8333, 0.5, 0.2728], ["H", 0.0, 0.8333, 0.2728], ["H", 0.0, 0.3333, 0.2728], ["O", 0.1836, 0.9001, 0.9022], ["O", 0.6699, 0.0594, 0.8561], ["Hf", 0.0729, 0.0509, 0.8131], ["O", 0.1592, 0.3274, 0.9608], ["Hf", 0.9218, 0.7242, 0.8691], ["O", 0.9896, 0.6532, 0.7972], ["O", 0.3332, 0.6533, 0.9636], ["O", 0.8428, 0.1425, 0.96], ["O", 0.0656, 0.6469, 0.852], ["O", 0.4823, 0.6529, 0.7272], ["O", 0.1258, 0.4043, 0.8207], ["O", 0.1979, 0.1795, 0.8477], ["Sc", 0.1716, 0.1587, 0.7012], ["O", 0.4939, 0.0048, 0.6735], ["O", 0.4453, 0.458, 0.8312], ["Hf", 0.3707, 0.7028, 0.7633], ["O", 0.7546, 0.3619, 0.7247], ["Hf", 0.8582, 0.6651, 0.7688], ["O", 0.2098, 0.0253, 0.7276], ["Hf", 0.6029, 0.413, 0.8259], ["O", 0.0644, 0.8982, 0.8442], ["O", 0.2443, 0.6815, 0.7975], ["O", 0.9574, 0.133, 0.9062], ["O", 0.3291, 0.6503, 0.6737], ["O", 0.5158, 0.2194, 0.7885], ["O", 0.3602, 0.6652, 0.8598], ["O", 0.9074, 0.3525, 0.7793], ["O", 0.8293, 0.1763, 0.6722], ["O", 0.0206, 0.1835, 0.7295], ["Hf", 0.7609, 0.9392, 0.7739], ["O", 0.3608, 0.784, 0.9127], ["O", 0.7896, 0.3683, 0.8394], ["O", 0.3538, 0.1646, 0.9625], ["O", 0.8349, 0.3133, 0.9086], ["O", 0.879, 0.8316, 0.9035], ["Hf", 0.6959, 0.2572, 0.7627], ["O", 0.6811, 0.5458, 0.7237], ["O", 0.3507, 0.839, 0.737], ["O", 0.6748, 0.366, 0.6706], ["Hf", 0.2936, 0.0739, 0.8672], ["Hf", 0.8739, 0.5446, 0.6997], ["O", 0.6427, 0.3439, 0.9622], ["Sc", 0.8143, 0.4643, 0.934], ["Hf", 0.0769, 0.3101, 0.7723], ["O", 0.928, 0.1104, 0.7966], ["Hf", 0.3355, 0.956, 0.7044], ["O", 0.1836, 0.3323, 0.6737], ["O", 0.7814, 0.8666, 0.7308], ["O", 0.4907, 0.16, 0.7303], ["O", 0.9679, 0.634, 0.9072], ["Hf", 0.2957, 0.4599, 0.8578], ["O", 0.2103, 0.9907, 0.7927], ["Hf", 0.9838, 0.481, 0.8194], ["O", 0.3532, 0.1774, 0.674], ["O", 0.1412, 0.4544, 0.8947], ["O", 0.1784, 0.846, 0.6735], ["O", 0.502, 0.0595, 0.8989], ["O", 0.9999, 0.5098, 0.6724], ["O", 0.6525, 0.816, 0.9614], ["O", 0.976, 0.6776, 0.7329], ["O", 0.5022, 0.5065, 0.6745], ["O", 0.3414, 0.9196, 0.8492], ["Hf", 0.3549, 0.0009, 0.9341], ["O", 0.8797, 0.848, 0.7886], ["O", 0.9715, 0.9625, 0.9606], ["Hf", 0.0117, 0.3115, 0.9289], ["O", 0.3396, 0.1767, 0.9072], ["O", 0.7508, 0.6028, 0.8455], ["O", 0.418, 0.493, 0.9038], ["O", 0.1814, 0.8492, 0.9629], ["O", 0.5015, 0.2329, 0.8529], ["Sc", 0.1705, 0.6557, 0.8921], ["O", 0.7125, 0.4682, 0.7834], ["Hf", 0.6514, 0.6963, 0.7023], ["Sc", 0.1901, 0.8124, 0.8166], ["O", 0.2143, 0.4894, 0.7477], ["O", 0.99, 0.0241, 0.675], ["O", 0.6863, 0.862, 0.673], ["O", 0.6252, 0.8459, 0.9035], ["Hf", 0.8358, 0.0595, 0.7054], ["O", 0.3539, 0.3203, 0.7262], ["O", 0.497, 0.5119, 0.9619], ["O", 0.8215, 0.6729, 0.6728], ["O", 0.5626, 0.8141, 0.7855], ["Hf", 0.6778, 0.2311, 0.8759], ["O", 0.8476, 0.6515, 0.9618], ["O", 0.7343, 0.0879, 0.7457], ["O", 0.2048, 0.2252, 0.783], ["Hf", 0.474, 0.3582, 0.9292], ["Sc", 0.0091, 0.8126, 0.9359], ["Hf", 0.5368, 0.3396, 0.705], ["O", 0.643, 0.4011, 0.9039], ["Hf", 0.8179, 0.9608, 0.9279], ["O", 0.9809, 0.4642, 0.9607], ["Sc", 0.3051, 0.4991, 0.7039], ["Hf", 0.4725, 0.6779, 0.9316], ["O", 0.4934, 0.9903, 0.963], ["Hf", 0.3322, 0.1554, 0.7635], ["Hf", 0.496, 0.8883, 0.8728]]}, "definitions": "The barrier for holes is the channel's valence edge less the insulator's, and that for electrons is the insulator's conduction edge less the channel's. By our own rule, the glass's valence edge passes over one filled level for every 20 anions, which in oxides usually puts it 0.2 to 0.7 eV under the highest, and with nitrogen can put it further. Its conduction edge passes over up to as many empty levels that are spread over fewer than ten atoms.", "run_times": ["r²SCAN and HSE06 on the channel's crystal (8 atoms): 8 s on 16 vCPUs (Intel Xeon).", "melt, quench and vibrations of the glass with PET-MAD, 6 runs (87 atoms): 2,039 to 2,196 s each on 4 vCPUs (AMD EPYC).", "r²SCAN relaxation of the glass in the DFT code, 6 runs (87 atoms): 123 to 295 s each on 16 vCPUs (AMD EPYC, Intel Xeon).", "levels of the glass in the DFT code, once with HSE06 and twice with dielectric-dependent PBE0, 6 runs (87 atoms): 292 to 955 s each on 16 vCPUs (AMD EPYC, Intel Xeon).", "melt and quench of the insulator on the channel with PET-MAD, 10 runs (267 atoms): 699 to 1,889 s each on 16 vCPUs (AMD EPYC, Intel Xeon).", "r²SCAN relaxation of the stack in the DFT code, 10 runs (363 atoms): 223 to 394 s each on 16 vCPUs (AMD EPYC, Intel Xeon)."]}